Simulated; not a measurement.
{"formula": "Sr4Sn2N", "space_group": "I4_1/amd", "property": "Bader charges", "method": {"name": "r²SCAN, with Bader's analysis of the density", "program": "our DFT code", "known_error": "In our tests on over 100 crystals, our DFT code's and VASP's mean charges of an element differed by 0.01 e in the median, and by about 0.3 e at most, in perchlorates, where our DFT code's match a calculation with all the electrons."}, "notes": ["A Bader charge is not an oxidation state: in a salt it's usually smaller, and in an alloy it also counts how the atoms share the space.", "Our own script averages the atoms' charges, and gives any maximum of the density on a bond between two like atoms of a non-metal or metalloid to those atoms.", "Electrons between the atoms, as in an electride, count as an atom's unless the density has a maximum there.", "The values leave out spin–orbit coupling."], "caution": "The crystal's structure or ground state is in some doubt; see the notes after the results.", "structure": {"origin_choice": 2, "cell": {"a": 5.228, "c": 30.198}, "sites": [["Sr", "8e", 0, 0.25, 0.1238], ["Sr", "8e", 0, 0.25, 0.7916], ["Sn", "8e", 0, 0.25, 0.2878], ["N", "4a", 0, 0.75, 0.125]], "relaxed_in": "r²SCAN", "starting_structure": "a calculated one, made by putting other elements into a structure from the Materials Project or the Crystallography Open Database and relaxing it with the learned potential PET-OMat"}, "values": {"mean_charges_e": {"Sr": 1.31, "Sn": -1.6, "N": -2.02}, "mean_basin_volumes_Å3": {"Sr": 21.1, "Sn": 50.5, "N": 20.7}}, "ground_state": {"method": "r²SCAN", "program": "our DFT code", "energy_above_hull_meV_per_atom": 81, "magnetic_order": "ferromagnetic", "kind_of_order_is_decided_in_this_method": false}, "notes_on_the_results": {"notes": ["The remaining notes are on the crystal's structure and ground state.", "The magnetic order is undecided, since a rougher run with opposed spins, which are slight within the atomic spheres, ended near or below parallel spins and wasn't followed up. DFT often gives a metal weak moments that the real one lacks, so this one's may not be real."]}, "run_times": {"this_property": ["Our DFT code, r²SCAN single point with Bader charges (14 atoms, 256 k-points, spin-polarised): 40 s on 16 vCPUs (AMD EPYC)."]}}